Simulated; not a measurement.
{"formula": "RbSn2Br5", "space_group": "I4/mcm", "property": "effective masses", "method": {"name": "r²SCAN+rVV10 without spin–orbit coupling or phonons, as the bare bands' conductivity masses, averaged over each edge's carriers at 300 K", "program": "The DFT code and BoltzTraP2 26.3.1", "known_error": "In our tests against HSE06 with spin–orbit coupling, r²SCAN's mean masses were 8% off for the electrons of 12 semiconductors and 13% off for the holes of nine, which were mostly too light."}, "notes": ["A carrier's mass is the harmonic mean over directions.", "The distance to the next band is the least at one k-point, among the states within 0.1 eV of the edge.", "Spin–orbit coupling on its heavy atoms can change the masses markedly.", "Values are capped at 50 mₑ. A heavier mass is only rough, and the interpolation's noise can make it far too light.", "Coordinates of k are in the reciprocal axes of the conventional cell.", "The remaining notes are on the crystal's structure and ground state.", "The gap of a halide in r²SCAN+rVV10 is typically 25 to 35% too narrow, by our tests."], "structure": {"cell": {"a": 8.355, "c": 14.604}, "sites": [["Rb", "4a", 0, 0, 0.25], ["Sn", "8h", 0.1777, 0.6777, 0], ["Br", "4c", 0, 0, 0], ["Br", "16l", 0.1605, 0.6605, 0.364]], "relaxed_in": "r²SCAN+rVV10", "starting_structure": "a calculated one from the Materials Project"}, "values": {"electron_mass_mₑ": 0.43, "electron_masses_by_direction_mₑ": {"in the ab plane": 0.29, "along c": "over 50"}, "electron_density_of_states_mass_mₑ": 1.1, "effective_density_of_conduction_states_at_300_K_per_cm3": 2.8e+19, "conduction_bottom_at": "zone-boundary point k = (0, 0, 1)", "distance_to_the_next_conduction_band_eV": 0.4, "hole_mass_mₑ": 2.1, "hole_masses_by_direction_mₑ": {"in the ab plane": 2.1, "along c": 2.1}, "hole_density_of_states_mass_mₑ": 4.5, "effective_density_of_valence_states_at_300_K_per_cm3": 2.4e+20, "valence_top_at": "near k = (0.3, 0.3, 1)", "distance_to_the_next_valence_band_eV": 0.0}, "ground_state": {"method": "r²SCAN+rVV10", "program": "dft", "energy_above_hull_meV_per_atom": 0, "magnetic_order": "none"}, "notes_on_the_results": {"notes": ["Electrons, whose edge lies at the zone-boundary point k = (0, 0, 1): 0.29 mₑ in the ab plane and 70 along c, with a harmonic mean of 0.43. Their density-of-states mass, with all bands and valleys, is 1.08 mₑ. At the edge's own wavevector, the next band lies 0.42 eV higher. Among the states within 0.1 eV of the edge, that vertical distance falls to about 0.40 eV."]}, "run_times": {"this_property": ["r²SCAN+rVV10 single point with band energies, 6 runs (16 atoms, 16 k-points): from 6 s (bands at 18 k-points) to 37 s (bands at 320 k-points) on 16 vCPUs (AMD EPYC), summing to 2.1 min.", "r²SCAN+rVV10 single point with band energies (16 atoms, 16 k-points, bands at 1 k-point): 10 s on 4 vCPUs (AMD EPYC).", "BoltzTraP2, band interpolation and Boltzmann transport (16 atoms, 6 bands, 602 irreducible k-points): 11 s on 4 vCPUs (AMD EPYC).", "Together these used 36 vCPU-minutes."]}}